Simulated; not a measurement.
{"formula": "Hf5Ru4Pd", "space_group": "P4/mmm", "property": "orbital make-up of the electronic states", "method": {"name": "r²SCAN, with Löwdin's projections of the states", "program": "our DFT code", "known_error": "In our tests on 61 crystals, our DFT code and VASP agreed within 0.05 eV on a centre and 1 point on a share nine times in ten, but another choice of orbitals often changes a share by 10 to 60% of itself, and typically moves a centre by 0.1 eV, or by 0.3 for an early metal's d and 0.7 for a metal's p."}, "notes": ["Our DFT code projects the states on free atoms' orbitals, made orthogonal by Löwdin's method, and our own script averages over energy, so counts and shares are approximate.", "A shell's centre is the mean energy of the middle 80% of its filled states, over all its element's atoms, and its marks are the means around their 10% and 90% points. Its count includes its share of the bonds, so a formally empty shell has one too.", "Energies are from the Fermi level, and states are counted down to −12 eV, or −17 for Hf 5d. A shell may have gaps between its marks, so its centre is a mean and needn't be a level. Weight in a distant band can pull a mark far out, and the centre too.", "Densities of states are of both spins, and are converged to about 5%, except beside narrow peaks and in dips. Those at the Fermi level are averaged over about 0.1 eV, so beside a steep edge they take in its tail.", "The rest of the states lies in shells that aren't named, such as most elements' outer s, or in no orbital, as between the atoms. Most metals' empty p shells aren't projected on, so their neighbours' counts and shares take in part of that weight.", "These states are calculated without spin–orbit coupling, which would split Hf 5d."], "structure": {"cell": {"a": 3.209, "c": 16.645}, "sites": [["Hf", "1a", 0, 0, 0], ["Hf", "2g", 0, 0, 0.1955], ["Hf", "2g", 0, 0, 0.3923], ["Ru", "2h", 0.5, 0.5, 0.0978], ["Ru", "2h", 0.5, 0.5, 0.2945], ["Pd", "1d", 0.5, 0.5, 0.5]], "relaxed_in": "r²SCAN", "starting_structure": "a calculated one from the Alexandria database"}, "values": {"filled_shells": {"Hf 5d": {"electrons_per_atom": 2.8, "centre_eV": -3.02, "lower_mark_eV": -4.8, "upper_mark_eV": -0.8}, "Ru 4d": {"electrons_per_atom": 7.4, "centre_eV": -2.88, "lower_mark_eV": -4.5, "upper_mark_eV": -1.6}, "Pd 4d": {"electrons_per_atom": 9.2, "centre_eV": -3.85, "lower_mark_eV": -5.0, "upper_mark_eV": -2.2}}, "states_at_the_fermi_level_per_eV_per_atom": 0.47, "mean_states_per_eV_per_atom_in_ranges_from_the_fermi_level": {"−1.5 to 0 eV": 0.45, "−0.3 to 0 eV": 0.55, "0 to 0.3 eV": 0.37, "0 to 1.5 eV": 0.78}, "shares_at_the_fermi_level_percent": {"Hf 5d": 50, "Ru 4d": 23, "Pd 4d": 9, "the rest": 18}, "states_at_the_fermi_level_per_eV_per_atom_of_its_element": {"Hf 5d": 0.47, "Ru 4d": 0.27, "Pd 4d": 0.4}}, "ground_state": {"method": "r²SCAN", "program": "our DFT code", "energy_above_hull_meV_per_atom": 32, "magnetic_order": "none"}, "notes_on_the_results": {"notes": ["Within 1.5 eV of the Fermi level the density of states, per eV and atom and averaged over about 0.1 eV, is highest (1.17) at +1.25 eV. Within 1.5 eV of the Fermi level it is lowest (0.22) at −0.60 eV."]}, "run_times": {"this_property": ["Our DFT code, r²SCAN single point with density of states (10 atoms, 363 k-points, 1,600-point k-mesh for the density of states): 25 s on 16 vCPUs (AMD EPYC)."]}}